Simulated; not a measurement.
{"formula": "LiRaYO3", "space_group": "Cmcm", "property": "relaxed structure and formation energy", "method": {"name": "r²SCAN", "program": "dft", "known_error": "On oxides and halides in our tests, it missed measured formation enthalpies by 0.07 eV per atom and volumes by 1% on average."}, "notes": ["A learned potential took the relaxation's first steps, and DFT finished it. No distortion of lower symmetry was looked for, except any that an order of spins or orbitals brings, so the crystal may be unstable against one.", "The values with spin–orbit coupling rest on a further run, with no atom moved. All the others leave it out.", "The hull is built from a list of measured and predicted phases of these elements, in the same method. Most of those were relaxed by a learned potential and then loosely by DFT, which in a few left the potential's cell as it was.", "In our tests the cohesive energies of 22 transition metals missed by 0.4 eV per atom on average, and a compound carries its elements' errors in proportion.", "A label such as O1 counts that element's sites, in the structure's order.", "The formation energy is relative to bcc Li, bcc Ra, hcp Y (ferromagnetic in r²SCAN, unlike the real metal; the moments lower that metal by about 40 meV per Y atom) and O₂ molecules.", "Our list of phases has no other structure of this formula, so none was compared.", "Nearly all the compounds of Ra from which the hull is built are copies of like elements' compounds, so a missing competing phase is likelier than usual.", "Radium has no stable isotope, so this crystal is radioactive.", "The gap in r²SCAN is typically 20 to 30% too narrow, by our tests."], "structure": {"cell": {"a": 3.535, "b": 11.868, "c": 8.719}, "sites": [["Li", "4c", 0, 0.466, 0.25], ["Ra", "4c", 0, 0.7392, 0.25], ["Y", "4a", 0, 0, 0], ["O", "4c", 0, 0.051, 0.25], ["O", "8f", 0, 0.3827, 0.0634]], "relaxed_in": "r²SCAN", "before_relaxation": {"source": "a guess, made by putting other elements into another crystal's structure, with its cell estimated from like compounds, by learned potentials and a fit to DFT's volumes", "space_group": "Cmcm", "cell": {"a": 3.545, "b": 12.075, "c": 8.659}, "sites": [["Li", "4c", 0, 0.4663, 0.25], ["Ra", "4c", 0, 0.7379, 0.25], ["Y", "4a", 0, 0, 0], ["O", "4c", 0, 0.0514, 0.25], ["O", "8f", 0, 0.3835, 0.0628]]}}, "values": {"formation_energy_eV_per_atom": -2.994, "energy_above_hull_meV_per_atom": 0, "cohesive_energy_eV_per_atom": 5.61, "band_gap_eV": 3.72, "gap_is_direct": false, "least_direct_gap_eV": 3.89, "density_g_per_cm3": 6.72, "volume_Å3_per_atom": 15.24, "magnetic_order": "none", "formation_energy_with_spin_orbit_eV_per_atom": -2.994, "band_gap_with_spin_orbit_eV": 3.68, "least_direct_gap_with_spin_orbit_eV": 3.86, "dimensions_of_bonding": 3, "is_polar": false, "nearest_neighbours_Å": {"Li–O": 1.9, "Y–O": 2.26, "Ra–O": 2.85}, "neighbours": {"Li": "4 O (2 at 1.90 and 2 at 2.04 Å) [LiO₄ tetrahedron, angles 105 to 121°]", "Ra": "8 O (2 at 2.85, 4 at 2.94 and 2 at 3.09 Å) [1 more O at 3.70 Å]", "Y": "6 O (2 at 2.26 and 4 at 2.32 Å) [YO₆ octahedron, angles 81 to 99°]", "O1": "2 Li at 2.04 Å (121° apart), 2 Y at 2.26 Å and 2 Ra at 2.85 Å", "O2": "1 Li at 1.90 Å, 2 Y at 2.32 Å and 3 Ra (2 at 2.94 and 1 at 3.09 Å)"}, "shortest_distances_of_other_pairs_Å": {"Li–Y": 2.84, "Li–Ra": 3.22, "Li–Li": 3.54, "Ra–Ra": 3.54, "Y–Y": 3.54, "Ra–Y": 3.79}, "lowest_mixture_of_other_formulas": [{"formula": "Ra3Y4O9", "space_group": "R32", "share_of_atoms": 0.667, "formation_energy_eV_per_atom": -3.401, "structure_is_by_analogy": true}, {"formula": "Li2O", "space_group": "Fm-3m", "share_of_atoms": 0.25, "formation_energy_eV_per_atom": -1.982, "structure_is_from": "the Materials Project"}, {"formula": "RaO", "space_group": "Fm-3m", "share_of_atoms": 0.083, "formation_energy_eV_per_atom": -2.527, "structure_is_by_analogy": true}], "energy_above_that_mixture_meV_per_atom": -21}, "notes_on_the_results": {"notes": ["Through its 4 O, Li shares edges with 3 Ra and 4 Y, and corners with 2 Li (Li–O–Li 121°) and 4 Ra. Through its 8 O, Ra shares faces with 2 Ra, edges with 3 Li, 4 Ra and 6 Y, and corners with 4 Li and 4 Y. Through its 6 O, Y shares edges with 4 Li, 6 Ra and 2 Y, and corners with 4 Ra and 2 Y (Y–O–Y 149°).", "The relaxed crystal is itself among the listed phases, one built by analogy with a form of LiBaYO₃.", "No moments survive from a start with parallel spins.", "The band gap is indirect, from Γ to the zone-boundary point k = (0, 1, 0). The least direct gap lies at the zone-boundary point k = (0, 1, 0). Here k is in the reciprocal axes of the conventional cell."]}, "run_times": {"relaxation_and_ground_state": ["The learned potential PET-MAD, first guess at the structure, which DFT may not use (12 atoms): 15 s on 4 vCPUs (Intel Xeon).", "r²SCAN single point, 3 runs (12 atoms): from 9 s (48 k-points) to 53 s (81 k-points, spin-polarised) on 4 vCPUs (Intel Xeon), summing to 86 s.", "r²SCAN relaxation (12 atoms, 81 k-points, 7 steps): 41 s on 4 vCPUs (Intel Xeon).", "r²SCAN single point with band energies, 2 runs (12 atoms, 81 k-points): 10 s (bands at 15 k-points) and 33 s (bands at 82 k-points) on 4 vCPUs (Intel Xeon).", "r²SCAN+SOC single point with band energies (12 atoms, 48 k-points, bands at 11 k-points): 18 s on 16 vCPUs (Intel Xeon).", "Together these used 17 vCPU-minutes."]}}